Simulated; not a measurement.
{"title": "HF turning OH into H₂O, on amorphous HfO₂ with 6.7 OH per nm²", "sort": "an anion's removal by an acid", "process": "chemical etching, by neutral molecules or atoms in a vacuum, with no ions, light or solvent", "equation": "*Hf + *OH + HF(g) → *Hf–F + H₂O(g)", "notation": "A star marks an atom that is bound to the rest of the solid, a dot a dangling bond, and (g) one molecule or atom in the gas.", "surface": "amorphous HfO₂ with 6.7 OH per nm².", "molecules": ["HF, hydrogen fluoride"], "series": [{"series": "A molecule parts over two of the surface's atoms (the proton's relay: none; the surface: amorphous HfO₂ with 6.7 OH per nm²; the atoms to which its halves are drawn: Hf and OH)", "what_changes": "the etchant", "here": "HF"}, {"series": "A molecule parts over two of the surface's atoms (the etchant: HF; the surface: amorphous HfO₂ with 6.7 OH per nm²; the atoms to which its halves are drawn: Hf and OH)", "what_changes": "the proton's relay", "here": "none"}, {"series": "A molecule parts over two of the surface's atoms (the etchant: HF; the proton's relay: none; the atoms to which its halves are drawn: a cation and OH)", "what_changes": "the surface and its site", "here": "amorphous HfO₂ with 6.7 OH per nm²; Hf and OH"}], "method": {"slab": "The slab was cut from a glass that the learned potential PET-MAD-S 1.6 quenched from the melt, and that r²SCAN+rVV10 relaxed to zero stress. Its lower part is held, and carries three split water molecules. That potential placed the water, and annealed the slab, and r²SCAN+rVV10 then chose among several forms. For this record DFT relaxed all but the 49 held atoms of the slab's 105 (Hf₂₈H₁₄O₆₃), in a periodic cell of 11.05 by 10.82 Å at 92° (1.19 nm²) that is 27.5 Å high.", "dft": "Plane-wave PAW DFT, with a cutoff of 570 eV (around which the plane waves fade out), the Γ point alone, Gaussian smearing of 0.01 eV and a dipole correction. Each gas is one molecule in a box, at the same cutoff. Structures were converged on r²SCAN+rVV10's own forces, to 0.03 eV/Å unless a doubt says otherwise, by our optimiser, in which a learned potential only chooses the next point. Each energy is then a single point with a search for lower electronic states, magnetic ones included. The values in HSE06-D3(BJ), rev-vdW-DF2, RPBE and ωB97M-V are such single points on r²SCAN+rVV10's structures, and not those methods' own minima or saddles. RPBE has no dispersion term, so can put a state that dispersion binds, as it does a large adsorbed molecule, far too high.", "search": "Paths were searched with the potential PET-MAD (PET-MAD-S 1.6, learned from r²SCAN without spin), with D3(BJ) added. From 16 choices of reacting atoms it relaxed 179 poses with the bonds half made, tried to climb from 26 of them to saddles, and drove the bonds from 16 other starts, and found 34 paths, repeats included. The choices were of these sorts: over two bonded atoms; over two atoms that aren't bonded. 8 of the lowest paths were then tried in DFT. The record gives one that runs downhill from the gas if there is one, and otherwise the lowest, preferring those without side reactions. Each saddle has a negative curvature in DFT, and was followed down on both sides. A lower path, or another reaction altogether, may exist. Any barrier between the gas and the path's start wasn't searched for in DFT. Beside those counts, a second search from 40 new starts, with another learned potential, offered DFT two further paths. The path that is given came from it. The lowest product was also sought by a second search, from new starts.", "zero_point_terms": "They are harmonic, from the vibrations of 11 atoms at and around the reacting bonds, with all the others held.", "warnings": "The optimiser's points go through the program's interface for dynamics, which can warn of a trajectory's energy whenever the search jumps to an unrelated structure. A real change of electronic state at a given structure shows against its single point, and is then listed as a doubt."}, "known_errors": ["This sort of step hasn't been checked against measurements. Where 17 saddles from the same search were set against experiments, mostly for small molecules on silicon and metals, r²SCAN+rVV10's energy from the gas was off by 0.38 eV on average (70% of their mean size), and too low in 16.", "In a random 44 steps with a whole barrier, a harder search from another seed moved that by a mean 0.04 eV (3%), and lowered no highest saddle by over 0.05 eV, but in two it found only a barrier 0.3 or 0.5 eV (5 or 48%) higher. Of eight with a partial or stray path, it lowered one by 1.05 eV (75% of those barriers' mean). Of 11 with no barrier, it gave a saddle in one. ", "Energies are electronic ones, extrapolated to no smearing, with no zero-point, thermal or entropy terms and no spin–orbit coupling. They hold for this slab and coverage, and the slab's size wasn't varied for this case."], "doubts": ["This is one patch of 1.2 nm² of one glass, whose sites differ from each other and from other patches'.", "Some of these results are doubtful; see the notes after them."], "reacting_bonds": {"mechanism_searched": "The molecule's F goes to Hf. Its H goes to OH, which leaves as H₂O.", "site_and_mechanism": "over two bonded atoms", "bonds_to_form": ["Hf71–F106", "O100–H107"], "bonds_to_break": ["F106–H107"], "bonds_free_to_break_or_stay": ["O100–Hf71"]}, "outcome": "Two saddles were found on the path. The step's largest rise is from the path's end to the products apart.", "values": [{"quantity": "barrier", "definition": "The energy of saddle 2 less that of intermediate 1. It's the path's largest rise from a minimum to a later saddle. Each method takes its own largest such value, among the sound states that it calculated, so in RPBE it's from the path's start to saddle 2.", "eV": {"r²SCAN+rVV10": 0.32, "HSE06-D3(BJ)": 0.27, "rev-vdW-DF2": 0.23, "RPBE": 0.37, "ωB97M-V": 0.29}, "agreement": "The slab's 4 methods with dispersion span 0.09 eV, or 28% of r²SCAN+rVV10's value.", "zero_point_term_to_add_eV": {"r²SCAN+rVV10": -0.02}}, {"quantity": "saddle's energy from the gas", "definition": "The energy of saddle 2 less that of the reactants apart. It's negative where the saddle lies below the gas's level.", "eV": {"r²SCAN+rVV10": -0.85, "HSE06-D3(BJ)": -0.74, "rev-vdW-DF2": -0.75, "RPBE": -0.26, "ωB97M-V": -0.7}, "agreement": "The slab's 4 methods with dispersion agree on the sign, and span 0.15 eV, or 18% of r²SCAN+rVV10's value. RPBE, without dispersion, has the same sign as r²SCAN+rVV10.", "zero_point_term_to_add_eV": {"r²SCAN+rVV10": 0.08}}, {"quantity": "reverse barrier", "definition": "The energy of saddle 2 less that of the path's end. It's the largest such rise on the way back from the path's end.", "eV": {"r²SCAN+rVV10": 0.7, "HSE06-D3(BJ)": 0.66, "rev-vdW-DF2": 0.62, "RPBE": 0.71, "ωB97M-V": 0.79}, "agreement": "The slab's 4 methods with dispersion span 0.17 eV, or 24% of r²SCAN+rVV10's value.", "zero_point_term_to_add_eV": {"r²SCAN+rVV10": -0.04}}, {"quantity": "largest rise", "definition": "Each method's own largest rise from one state to a later one, between the reactants and the products, among the states that it calculated. In r²SCAN+rVV10 it's from the path's end to the products apart. In r²SCAN+rVV10 its surface after the step lies 0.17 eV above the lowest product found, so a better way to the gas may need up to that much less.", "eV": {"r²SCAN+rVV10": 0.97, "HSE06-D3(BJ)": 0.85, "rev-vdW-DF2": 0.83, "RPBE": 0.37, "ωB97M-V": 0.94}, "agreement": "The slab's 4 methods with dispersion span 0.14 eV, or 14% of r²SCAN+rVV10's value.", "zero_point_term_to_add_eV": {"r²SCAN+rVV10": -0.12}}, {"quantity": "adsorption energy", "definition": "The energy of the path's start less that of the reactants apart. It's negative where the gas binds, before it reacts. Only places near the reacting sites were searched.", "eV": {"r²SCAN+rVV10": -0.97, "HSE06-D3(BJ)": -0.95, "rev-vdW-DF2": -0.91, "RPBE": -0.63, "ωB97M-V": -0.81}, "agreement": "The slab's 4 methods with dispersion agree on the sign, and span 0.16 eV, or 16% of r²SCAN+rVV10's value. RPBE, without dispersion, has the same sign as r²SCAN+rVV10.", "zero_point_term_to_add_eV": {"r²SCAN+rVV10": 0.05}}, {"quantity": "reaction energy", "definition": "The energy of the products apart less that of the reactants apart. It's negative where the step releases energy. The surface after was relaxed from this path's end, and may not be in its lowest form.", "eV": {"r²SCAN+rVV10": -0.58, "HSE06-D3(BJ)": -0.55, "rev-vdW-DF2": -0.54, "RPBE": -0.65, "ωB97M-V": -0.55}, "agreement": "The slab's 4 methods with dispersion agree on the sign, and span 0.04 eV, or 7% of r²SCAN+rVV10's value. RPBE, without dispersion, has the same sign as r²SCAN+rVV10.", "zero_point_term_to_add_eV": {"r²SCAN+rVV10": 0.0}}, {"quantity": "reaction energy to the lowest product found", "definition": "The same equation's energy, to the lowest product of a separate search over sites and conformers, which a learned potential proposed and DFT relaxed. No path to that product was calculated. This case's series take this value. Its route or site: over two bonded atoms. In it Hf55 is bonded to F106, O70, O81, O97, O94, O72 and O51; F106 is bonded to Hf55.", "eV": {"r²SCAN+rVV10": -0.75, "HSE06-D3(BJ)": -0.72, "rev-vdW-DF2": -0.72, "RPBE": -0.79, "ωB97M-V": -0.73}, "agreement": "The slab's 4 methods with dispersion agree on the sign, and span 0.03 eV, or 4% of r²SCAN+rVV10's value. RPBE, without dispersion, has the same sign as r²SCAN+rVV10."}, {"quantity": "reaction energy before anything leaves", "definition": "The energy of the path's end less that of the reactants apart.", "eV": {"r²SCAN+rVV10": -1.55, "HSE06-D3(BJ)": -1.4, "rev-vdW-DF2": -1.37, "RPBE": -0.97, "ωB97M-V": -1.49}, "agreement": "The slab's 4 methods with dispersion agree on the sign, and span 0.18 eV, or 12% of r²SCAN+rVV10's value. RPBE, without dispersion, has the same sign as r²SCAN+rVV10.", "zero_point_term_to_add_eV": {"r²SCAN+rVV10": 0.12}}, {"quantity": "desorption energy of what leaves", "definition": "The energy of the products apart less that of the path's end. It includes the surface's relaxation afterwards, and no barrier to it was searched for. In r²SCAN+rVV10 its surface after the step lies 0.17 eV above the lowest product found, so a better way to the gas may need up to that much less.", "eV": {"r²SCAN+rVV10": 0.97, "HSE06-D3(BJ)": 0.85, "rev-vdW-DF2": 0.83, "RPBE": 0.32, "ωB97M-V": 0.94}, "agreement": "The slab's 4 methods with dispersion agree on the sign, and span 0.14 eV, or 14% of r²SCAN+rVV10's value. RPBE, without dispersion, has the same sign as r²SCAN+rVV10.", "zero_point_term_to_add_eV": {"r²SCAN+rVV10": -0.12}}], "rate_constants": {"about": "log₁₀ of rates in s⁻¹ over one saddle at one site, by harmonic transition-state theory. Each takes its method's energies, and r²SCAN+rVV10's quantum vibrations of the atoms that the zero-point terms cover, with those under 50 cm⁻¹ raised to that. The spread is that of the methods with dispersion. It isn't the whole error, since tunnelling, other paths, anharmonic motion and the other atoms' entropy are left out. None is given where a barrier is too low for the theory, or from a molecule that the method binds by under 3kT. They haven't been checked against measurements, and aren't rates of growth or etching.", "tables": [{"of": "From intermediate 1 over saddle 2. The products lie above this saddle, so the whole step can be far slower. In RPBE another of the path's rises is larger, so there the step can be slower than this.", "rates": [{"celsius": 25, "log10_per_second": {"r²SCAN+rVV10": 7.6, "HSE06-D3(BJ)": 8.5, "rev-vdW-DF2": 9.2, "RPBE": 10.0, "ωB97M-V": 8.1}, "spread_in_decades": 1.6}, {"celsius": 250, "log10_per_second": {"r²SCAN+rVV10": 10.0, "HSE06-D3(BJ)": 10.5, "rev-vdW-DF2": 10.9, "RPBE": 11.3, "ωB97M-V": 10.3}, "spread_in_decades": 0.9}, {"celsius": 600, "log10_per_second": {"r²SCAN+rVV10": 11.2, "HSE06-D3(BJ)": 11.6, "rev-vdW-DF2": 11.8, "RPBE": 12.1, "ωB97M-V": 11.4}, "spread_in_decades": 0.6}]}, {"of": "Backwards from the path's end over saddle 2. The molecule can desorb instead, so this doesn't rank gases by how readily they react.", "rates": [{"celsius": 25, "log10_per_second": {"r²SCAN+rVV10": 1.1, "HSE06-D3(BJ)": 1.8, "rev-vdW-DF2": 2.5, "RPBE": 1.1, "ωB97M-V": -0.3}, "spread_in_decades": 2.8}, {"celsius": 250, "log10_per_second": {"r²SCAN+rVV10": 6.0, "HSE06-D3(BJ)": 6.3, "rev-vdW-DF2": 6.7, "RPBE": 5.9, "ωB97M-V": 5.2}, "spread_in_decades": 1.5}, {"celsius": 600, "log10_per_second": {"r²SCAN+rVV10": 8.5, "HSE06-D3(BJ)": 8.7, "rev-vdW-DF2": 8.9, "RPBE": null, "ωB97M-V": 8.0}, "spread_in_decades": 0.9}]}]}, "notes": ["Where two minima follow each other on the path, the saddle between them wasn't located. They can differ in conformation or in bonding."], "states": {"about": "All of these are r²SCAN+rVV10's, unless a key names another method. An atom's number is its place in the cell, and a bonded neighbour is any atom within about 1.3 times the sum of the covalent radii, which at a saddle can be a mere contact. Energies count from the surface before the step, with any arriving gas far away. An imaginary wavenumber is from DFT's curvature along a direction that the optimiser's model gave, so its size is a lower limit. Stiff vibrations are the harmonic ones above 1300 cm⁻¹, of the atoms around the reacting bonds alone. A slab's gap and edges are those of the whole thin slab at its k-points, surface states and underside included, so they aren't the material's own. Where a molecule has no bound empty level, its LUMO is a state of its box. The dipole is the whole cell's, and is positive where its positive end is on top.", "in_order": [{"state": "the surface before the step", "is": "a minimum", "lengths_Å": {"O100–Hf71": 2.0}, "stiff_vibrations_per_cm": [1321, 2606, 3674], "bonded_neighbours_Å": {"Hf71": "O100 2.00, O56 2.04, O80 2.06, O70 2.12, O67 2.20, O61 2.25", "O100": "H101 0.97, Hf71 2.00"}, "bader_charges_e": {"Hf71": 2.71, "O100": -1.28}, "gap_eV": {"r²SCAN+rVV10": 4.29, "HSE06-D3(BJ)": 5.31}, "band_edges_from_the_vacuum_eV": {"r²SCAN+rVV10": {"highest_filled": -5.69, "lowest_empty": -1.4}, "HSE06-D3(BJ)": {"highest_filled": -6.39, "lowest_empty": -1.07}}, "dipole_e_Å": 0.45}, {"state": "the arriving gas", "is": "a molecule of HF", "lengths_Å": {"F106–H107": 0.92}, "stiff_vibrations_per_cm": [4095], "bonded_neighbours_Å": {"F106": "H107 0.92", "H107": "F106 0.92"}, "bader_charges_e": {"F106": -0.72, "H107": 0.72}, "homo_lumo_gap_eV": {"r²SCAN+rVV10": 9.73, "HSE06-D3(BJ)": 10.74}}, {"state": "the path's start", "is": "a minimum", "energy_eV": -0.97, "lengths_Å": {"Hf71–F106": 4.04, "O100–H107": 1.26, "F106–H107": 1.08, "O100–Hf71": 2.05}, "stiff_vibrations_per_cm": [1330, 1468, 1580, 2526, 3354], "bonded_neighbours_Å": {"Hf71": "O80 2.05, O100 2.05, O56 2.05, O70 2.11, O61 2.17, O67 2.18", "O100": "H101 0.98, H107 1.26, Hf71 2.05", "F106": "H107 1.08", "H107": "F106 1.08, O100 1.26"}, "bader_charges_e": {"Hf71": 2.72, "O100": -1.3, "F106": -0.78, "H107": 0.7, "sum over the atoms from the gas": -0.08}, "gap_eV": {"r²SCAN+rVV10": 4.3, "HSE06-D3(BJ)": 5.39}, "dipole_e_Å": 0.22}, {"state": "saddle 1", "is": "a saddle", "energy_eV": -0.93, "lengths_Å": {"Hf71–F106": 3.69, "O100–H107": 1.25, "F106–H107": 1.09, "O100–Hf71": 2.05}, "angles_deg": {"H107–F106–Hf71": 34, "O100–Hf71–F106": 35, "F106–H107–O100": 173, "Hf71–O100–H107": 118}, "imaginary_wavenumber_per_cm": 50, "stiff_vibrations_per_cm": [1347, 1423, 1533, 2421, 3464], "bonded_neighbours_Å": {"Hf71": "O56 2.04, O80 2.05, O100 2.05, O70 2.10, O61 2.16, O67 2.18", "O100": "H101 0.98, H107 1.25, Hf71 2.05", "F106": "H107 1.09", "H107": "F106 1.09, O100 1.25"}, "bader_charges_e": {"Hf71": 2.72, "O100": -1.31, "F106": -0.8, "H107": 0.7}, "gap_eV": {"r²SCAN+rVV10": 4.34, "HSE06-D3(BJ)": 5.37}, "dipole_e_Å": 0.39}, {"state": "intermediate 1", "is": "a minimum", "energy_eV": -1.17, "lengths_Å": {"Hf71–F106": 3.71, "O100–H107": 1.01, "F106–H107": 1.51, "O100–Hf71": 2.14}, "stiff_vibrations_per_cm": [1382, 1530, 2135, 2865, 3133], "bonded_neighbours_Å": {"Hf71": "O56 2.00, O80 2.04, O70 2.08, O61 2.13, O100 2.14, O67 2.14", "O100": "H101 1.00, H107 1.01, Hf71 2.14", "F106": "Hf73 2.16", "H107": "O100 1.01"}, "bader_charges_e": {"Hf71": 2.71, "O100": -1.32, "F106": -0.8, "H107": 0.68}, "gap_eV": {"r²SCAN+rVV10": 4.33, "HSE06-D3(BJ)": 5.18}, "dipole_e_Å": 0.65, "other_bonds_since_the_reactants": "Hf24–O51 and Hf73–F106 formed, and O51–Hf55 parted"}, {"state": "intermediate 2", "is": "a minimum", "energy_eV": -0.98, "lengths_Å": {"Hf71–F106": 3.76, "O100–H107": 1.16, "F106–H107": 1.18, "O100–Hf71": 2.1}}, {"state": "saddle 2", "is": "a saddle", "energy_eV": -0.85, "lengths_Å": {"Hf71–F106": 2.86, "O100–H107": 1.03, "F106–H107": 1.43, "O100–Hf71": 2.2}, "angles_deg": {"H107–F106–Hf71": 58, "O100–Hf71–F106": 55, "F106–H107–O100": 154, "Hf71–O100–H107": 91}, "imaginary_wavenumber_per_cm": 104, "stiff_vibrations_per_cm": [1345, 1689, 2375, 2619, 3249], "bonded_neighbours_Å": {"Hf71": "O56 2.05, O80 2.05, O70 2.09, O61 2.14, O67 2.16, O100 2.20", "O100": "H101 0.99, H107 1.03, Hf71 2.20", "F106": "none", "H107": "O100 1.03"}, "bader_charges_e": {"Hf71": 2.74, "O100": -1.28, "F106": -0.81, "H107": 0.66}, "gap_eV": {"r²SCAN+rVV10": 4.25, "HSE06-D3(BJ)": 5.35}, "dipole_e_Å": 0.28}, {"state": "the path's end", "is": "a minimum", "energy_eV": -1.55, "lengths_Å": {"Hf71–F106": 2.0, "O100–H107": 0.96, "F106–H107": 2.88, "O100–Hf71": 2.32}, "stiff_vibrations_per_cm": [1307, 1656, 2574, 3043, 3841], "bonded_neighbours_Å": {"Hf71": "F106 2.00, O80 2.07, O56 2.07, O70 2.10, O67 2.23, O61 2.28, O100 2.32", "O100": "H107 0.96, H101 1.00, Hf71 2.32", "F106": "Hf71 2.00", "H107": "O100 0.96"}, "bader_charges_e": {"Hf71": 2.77, "O100": -1.22, "F106": -0.78, "H107": 0.59}, "gap_eV": {"r²SCAN+rVV10": 4.28, "HSE06-D3(BJ)": 5.2}, "dipole_e_Å": 0.59}, {"state": "the surface after the step", "is": "a minimum", "lengths_Å": {"Hf71–F106": 1.97}, "stiff_vibrations_per_cm": [1327, 2599], "bonded_neighbours_Å": {"Hf71": "F106 1.97, O56 2.04, O80 2.05, O70 2.10, O61 2.20, O67 2.20", "F106": "Hf71 1.97"}, "bader_charges_e": {"Hf71": 2.74, "F106": -0.76}, "gap_eV": {"r²SCAN+rVV10": 4.31, "HSE06-D3(BJ)": 5.38}, "band_edges_from_the_vacuum_eV": {"r²SCAN+rVV10": {"highest_filled": -5.98, "lowest_empty": -1.67}, "HSE06-D3(BJ)": {"highest_filled": -6.68, "lowest_empty": -1.3}}, "dipole_e_Å": 0.28}, {"state": "the leaving gas", "is": "a molecule of H₂O", "lengths_Å": {"O100–H107": 0.96}, "stiff_vibrations_per_cm": [1642, 3812, 3912], "bonded_neighbours_Å": {"O100": "H107 0.96, H101 0.96", "H107": "O100 0.96"}, "bader_charges_e": {"O100": -1.14, "H107": 0.57}, "homo_lumo_gap_eV": {"r²SCAN+rVV10": 7.22, "HSE06-D3(BJ)": 7.97}}]}, "structures": {"about": "Positions in Å of the reacting groups and the atoms that hold them, with the vacuum along +z. The minima and saddles are r²SCAN+rVV10's. The slab is periodic in its plane, so two bonded atoms may be printed a cell apart.", "the path's start": "O56 6.75 6.87 13.46; O61 8.29 4.71 14.81; O67 7.89 8.72 14.91; O70 5.84 5.36 15.78; Hf71 7.47 6.64 15.37; O80 9.50 6.82 15.61; O100 6.91 7.22 17.25; H101 6.23 6.68 17.71; F106 7.05 9.23 18.44; H107 7.02 8.30 17.90", "saddle 1": "O56 6.75 6.87 13.45; O61 8.29 4.70 14.81; O67 7.90 8.72 14.88; O70 5.85 5.37 15.79; Hf71 7.48 6.63 15.34; O80 9.50 6.82 15.61; O100 6.96 7.32 17.20; H101 6.27 6.88 17.74; F106 7.86 9.41 17.74; H107 7.44 8.42 17.56", "saddle 2": "O56 6.77 6.85 13.46; O61 8.29 4.75 14.78; O67 7.90 8.71 14.91; O70 5.86 5.38 15.76; Hf71 7.47 6.64 15.37; O80 9.50 6.83 15.61; O100 7.23 6.85 17.54; H101 6.68 6.13 17.95; F106 5.49 8.25 16.66; H107 6.49 7.56 17.41", "the path's end": "O56 6.78 6.86 13.49; O61 8.27 4.71 14.78; O67 7.96 8.78 14.84; O70 5.78 5.40 15.73; Hf71 7.41 6.70 15.45; O80 9.46 6.86 15.62; O100 7.75 5.65 17.50; H101 6.85 5.50 17.91; F106 6.40 7.86 16.75; H107 8.27 6.16 18.12"}, "notes_on_the_results": {"doubts": ["By intermediate 1, Hf24–O51 formed too. The equation doesn't show that, and the energies include it."]}, "run_times": ["search for the step's paths with the learned potential PET-MAD and D3(BJ) (107 atoms): 2,280 s on 16 vCPUs (AMD EPYC).", "starts for a second search with the learned potential PET-MAD and D3(BJ) (107 atoms): 228 s on 8 vCPUs (Intel Xeon).", "searches for saddles and their ends with a learned potential, and not DFT (107 atoms): 93 s on one shared H100.", "single points on a second search's paths with the learned potential PET-MAD and D3(BJ) (107 atoms): 238 s on 4 vCPUs (AMD EPYC).", "r²SCAN+rVV10 relaxation, with the learned potential PET-MAD choosing the steps, 11 runs (104 to 107 atoms): 44 to 99 s each on 16 vCPUs (AMD EPYC, AMD EPYC 9755, Intel Xeon 6975P-C).", "r²SCAN+rVV10 single point, with a search for lower electronic states, 17 runs (104 to 107 atoms): 78 to 198 s each on 16 vCPUs (AMD EPYC, AMD EPYC 9755, Intel Xeon, Intel Xeon 6975P-C).", "r²SCAN+rVV10 relaxation of a molecule in the DFT code, with the learned potential PET-MAD choosing the steps, 2 runs (2 to 3 atoms): 11 to 15 s each on 8 vCPUs (AMD EPYC).", "r²SCAN+rVV10 single point of a molecule in the DFT code, with a search for lower electronic states, 2 runs (2 to 3 atoms): 17 to 29 s each on 8 vCPUs (AMD EPYC, Intel Xeon).", "r²SCAN+rVV10 search for saddles and their ends in the DFT code, with the learned potential PET-MAD choosing the steps (107 atoms): 1,357 s on 16 vCPUs (AMD EPYC).", "search for the lowest product with the learned potential PET-MAD and D3(BJ) (107 atoms): 448 s on 16 vCPUs (AMD EPYC).", "first guesses at the step's saddles with the learned potential PET-MAD and D3(BJ) (107 atoms): 282 s on 16 vCPUs (Intel Xeon).", "relaxations with a learned potential, and not DFT (104 atoms): 27 s on one shared H100.", "checks of the proposed structures with the learned potential PET-MAD and D3(BJ) (107 atoms): 43 s on 8 vCPUs (AMD EPYC).", "relaxations with the learned potential PET-MAD and D3(BJ) (104 atoms): 71 s on 8 vCPUs (AMD EPYC).", "rev-vdW-DF2 single point, with a search for lower electronic states, 2 runs (104 to 105 atoms): 58 to 167 s each on 16 vCPUs (AMD EPYC, Intel Xeon).", "RPBE single point, with a search for lower electronic states, 2 runs (104 to 105 atoms): 50 to 68 s each on 16 vCPUs (AMD EPYC, Intel Xeon).", "HSE06-D3(BJ) single point, with a search for lower electronic states (104 atoms): 406 s on 16 vCPUs (AMD EPYC).", "ωB97M-V single point, with a search for lower electronic states (104 atoms): 1,910 s on 16 vCPUs (Intel Xeon 6975P-C).", "rev-vdW-DF2 single point of a molecule in the DFT code, with a search for lower electronic states, 2 runs (2 to 3 atoms): 9 to 15 s each on 8 vCPUs (AMD EPYC).", "RPBE single point of a molecule in the DFT code, with a search for lower electronic states, 2 runs (2 to 3 atoms): 6 to 10 s each on 8 vCPUs (AMD EPYC).", "HSE06-D3(BJ) single point of a molecule in the DFT code, with a search for lower electronic states, 2 runs (2 to 3 atoms): 12 to 16 s each on 8 vCPUs (AMD EPYC).", "ωB97M-V single point of a molecule in the DFT code, with a search for lower electronic states, 2 runs (2 to 3 atoms): 30 to 45 s each on 8 vCPUs (AMD EPYC).", "HSE06-D3(BJ) single point, with a search for lower electronic states (105 atoms): 21 s on one H100.", "ωB97M-V single point, with a search for lower electronic states (105 atoms): 46 s on one H200.", "rev-vdW-DF2 single points on 6 structures in the DFT code, with a search for lower electronic states (107 atoms): 476 s on 16 vCPUs (AMD EPYC).", "RPBE single points on 6 structures in the DFT code, with a search for lower electronic states (107 atoms): 270 s on 16 vCPUs (AMD EPYC).", "HSE06-D3(BJ) single points on 6 structures in the DFT code, with a search for lower electronic states (107 atoms): 109 s on one H100.", "ωB97M-V single points on 6 structures in the DFT code, with a search for lower electronic states (107 atoms): 236 s on one H100.", "r²SCAN+rVV10 force constants by finite differences in the DFT code, 7 runs (104 to 107 atoms): 504 to 898 s each on 16 vCPUs (AMD EPYC).", "r²SCAN+rVV10 force constants by finite differences in the DFT code, 2 runs (2 to 3 atoms): 25 to 50 s each on 8 vCPUs (AMD EPYC)."]}